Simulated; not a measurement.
{"series": "On bare rutile TiO₂(110), one Ti atom takes one hfac after another", "what_changes": "their number", "about": "These values are gathered from the members' own records, and the series may have further members that aren't given here. A pair of members is compared in the methods that have both. The methods disagree on it if two put it in opposite orders, each by more than any stated margin, and it's otherwise too close to tell if one is within that margin. Signs are counted likewise. A percentage is null where the mean size is within the margin. Agreement between methods doesn't show that they're right.", "quantities": [{"quantity": "the energy to take up the last ligand from its acid, in eV", "methods_and_checks": ["A model of a step in thermal atomic layer etching. Materials and reagents are varied systematically, so this pair needn't be a known or workable etch. Each value is the energy of its equation's right side less the left, so a large positive one is a very unfavourable step. What isn't in square brackets is a gas. Each gas is the one written molecule, though some would condense or form dimers, as those of Al and Ga do strongly. Plane-wave PAW DFT, with no zero-point terms. Learned potentials proposed the structures, r²SCAN+rVV10 converged them, and any other method is a single point on those. RPBE has no dispersion term, so can put a state that dispersion binds, as it does a large adsorbed molecule, far too high. This sort missed our check against whether acetylacetone etches oxide powders continuously, a little or not at all, which tests only an order. Over 9 cases, the energy of an atom's whole removal from one flat face in r²SCAN+rVV10 put 7 of 20 like pairs (35%) in the measured order, where the mark was 75% and chance gives 50%. So these energies alone don't tell which oxides an acid etches. No other acid was tested. Split afterwards, 4 of 6 pairs of one valence were right, but only 3 of the other 14. The likely reason is that these energies lack the entropy of the gas that is used up, and so favour a metal that takes more ligands. With two or more ligands on the atom, one search alone can miss a far lower form. "], "members": [{"member": "1", "note": "[surface] + Hhfac → [Ti with 1 hfac, 1 H]. hfac is hexafluoroacetylacetonate. Its own record lists a doubt.", "r²SCAN+rVV10": -2.25, "HSE06-D3(BJ)": -2.19, "rev-vdW-DF2": -1.78, "RPBE": -0.1, "ωB97M-V": -2.34}, {"member": "2", "note": "[Ti with 1 hfac, 1 H] + Hhfac → [Ti with 2 hfac, 2 H]. hfac is hexafluoroacetylacetonate. By a learned potential, the surface with 2 hfac on its Ti atom and 2 H on its O atoms is metastable by about 0.8 eV. Its own record lists a doubt.", "r²SCAN+rVV10": -0.8, "HSE06-D3(BJ)": -0.51, "rev-vdW-DF2": -0.5, "RPBE": 1.12, "ωB97M-V": -0.81}, {"member": "3", "note": "[Ti with 2 hfac, 2 H] + Hhfac → [Ti with 3 hfac, 3 H]. With 3 hfac, the Ti atom has moved 2.3 Å from its site, and is already partly removed. hfac is hexafluoroacetylacetonate. By a learned potential, the surface with 3 hfac on its Ti atom and 3 H on its O atoms is metastable by about 1.4 eV. Its own record lists a doubt.", "r²SCAN+rVV10": -0.87, "HSE06-D3(BJ)": -0.34, "rev-vdW-DF2": -0.44, "RPBE": 1.5, "ωB97M-V": -0.73}, {"member": "4", "note": "[Ti with 3 hfac, 3 H] + Hhfac → [Ti with 4 hfac, 4 H]. With 3 hfac, the Ti atom has moved 2.3 Å from its site, and is already partly removed. With 4 hfac, the Ti atom has moved 5.9 Å from its site, and is already partly removed. hfac is hexafluoroacetylacetonate. By a learned potential, the surface with 3 hfac on its Ti atom and 3 H on its O atoms is metastable by about 1.4 eV. Its own record lists a doubt.", "r²SCAN+rVV10": -0.57, "HSE06-D3(BJ)": -0.22, "rev-vdW-DF2": -0.23, "ωB97M-V": -0.75}]}]}